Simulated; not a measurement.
{"property": "how strain changes a hop's barrier", "host": "wurtzite BeO", "formula": "BeO", "defect": "Cl on a site of O paired with a vacancy of O", "symbol": "Cl_O–v_O", "method": "Plane-wave PAW DFT, in a supercell of 224 sites with one k-point away from Γ, Gaussian smearing of 0.01 eV and no symmetry, at 0 K and without vibrations, dispersion or spin–orbit coupling. The starts are the lowest form and the highest saddle of the lowest path for long-range travel that a search with elastic bands had found in r²SCAN, without strain and with an older build. That path keeps the vacancy within 3.8 Å of the guest. r²SCAN relaxed the atoms to 0.005 eV/Å without strain, and to 0.01 at each strain of the series. The saddle, to twice those forces, came from a minimum-mode search that tested its curvature and order once but not its ends, and was mostly followed by relaxations across that mode and our own Newton steps along it. HSE06 and PBEsol each moved the atoms again, without strain. Each method has its own lattice and elastic constants, and its cutoff's middle is 570 eV in r²SCAN, 510 eV in HSE06 and 510 eV in PBEsol. Each relaxed cell was searched for lower electronic states. A strained one starts from the unstrained structure and magnetic order, so another form may come lower under strain. Dipoles come from the stress less the perfect supercell's, averaged over the defect's own symmetry. Charged formation energies have Kumagai and Oba's correction, with r²SCAN's static permittivity and its slope in the strain. Their dipoles take the band edge's own slope, in place of the program's estimated offset. A barrier is a plain difference of energies.", "known_error": "This kind missed its check against measurements. The main methods missed five measured migration volumes, all small, by 93% of their mean size on average. Only one was in a host with a gap, germanium, where r²SCAN has the right sign but over twice the size. No saddle's anisotropy was checked. A migration volume can depend on the supercell's size, mostly in oxides and Ge. In r²SCAN a larger supercell changed 13 of 77 migration volumes by over 10% and 0.5 Å³, with a median of 19% among those. Ten of them were among the 32 in oxides, and two among the five in Ge.", "definitions": "Strain and stress are positive in tension. The conventional cell's a lies along x and its b in the plane of x and y, and tensors are listed as xx, yy, zz, yz, xz and xy. The elastic dipole is minus the formation energy's slope in the strain, with the atoms' chemical potentials fixed. The relaxation volume is that energy's slope in the pressure, where 1 Å³ is 6.24 meV/GPa. It's the crystal's change of volume at a fixed number of sites. An atom's listed neighbours are only its nearest, and may leave out bonds that are over about a tenth longer. So these volumes and the series leave out the new site that a vacancy's atom may take elsewhere, which its formation volume and enthalpy would include. A charged defect's values depend on where its electrons go, and have the Fermi level tied to the valence band's top unless they name the conduction band. Where a strain splits either edge, dipoles and slopes take its mean. The barrier is the saddle's energy over the lowest form's, which needn't lie beside it, and leaves out the defect's formation. The migration dipole is the saddle's less the mean over the lowest form's orientations, and a positive migration volume means that pressure raises the barrier. Under biaxial strain the crystal is a film on the named plane with a free face, and under uniaxial stress a bar along the named direction with free sides, both by linear elasticity. Slopes are for the printed orientation under each equivalent plane or direction. The series takes at each sign the one that lowers the energy most, as if the defect could turn, and does so for the form and the saddle separately, so it gives the easiest copy of this hop, which needn't be enough for long-range travel. The barrier's slopes hold only while a strain splits the lowest form's orientations by less than kT.", "notes": ["The guest and the vacancy have formal charges of one sign, so the pair may not stay together.", "Another form lay within 0.15 eV of the lowest, and could fall below it under strain.", "This charge needn't be the stable one at a given Fermi level.", "Without strain, one such path runs only within one plane, or any equivalent one, and the search found none as low that spreads further."], "host_crystal": {"space_group": "P6_3mc", "a_b_c_Å": {"r²SCAN": [2.691, 2.691, 4.371], "HSE06": [2.684, 2.684, 4.357], "PBEsol": [2.692, 2.692, 4.371]}, "volume_per_atom_Å3": {"r²SCAN": 6.85, "HSE06": 6.8, "PBEsol": 6.86}, "bulk_modulus_GPa": {"r²SCAN": 225, "HSE06": 228, "PBEsol": 217}, "elastic_constants_in_r²SCAN_GPa": {"C11": 462, "C12": 125, "C13": 87, "C33": 501, "C44": 149, "C66": 168}, "band_gap_eV": {"r²SCAN": 8.56, "HSE06": 9.65, "PBEsol": 7.52}, "gap_under_pressure_meV_per_GPa": {"r²SCAN": 49.3, "HSE06": 50.0, "PBEsol": 48.1}}, "lowest_form": {"charge": 3, "net_spin_μB": 0, "structure_in_r²SCAN": {"point_group_within_0.1_Å": "m", "in_words": "One Cl has 4 Be at 1.98 to 2.05 Å, and lies on a site of O, which in the perfect crystal has 4 neighbours at a mean 1.65 Å. A site of O, which in the perfect crystal has 4 neighbours at a mean 1.65 Å, is empty, with 3 Be at 2.05 to 2.08 Å and 1 Be at 2.27 Å from its middle. The host's other largest moves are Be by 0.62 Å, Be by 0.43 Å, Be by 0.43 Å and Be by 0.43 Å.", "nearest_atoms_Å": ["Cl -1.35 -0.78 -1.11", "Be 0.26 -1.71 -0.45", "Be -1.35 1.08 -0.45", "Be -2.97 -1.71 -0.42", "Be -1.35 -0.78 -3.16", "Be 3.03 1.75 1.77", "Be -0.33 1.78 1.81", "Be 1.38 -1.18 1.81", "Be 1.36 0.78 -1.16"]}, "Bader_charges_and_volumes_in_r²SCAN": "Cl -0.91 e and 17.1 Å³; the perfect host's Be +1.76 e and 1.4 Å³; the perfect host's O -1.76 e and 12.3 Å³", "elastic_dipole_eV": {"r²SCAN": [20.6, 20.7, 36.4, -0.1, -0.1, -0.2], "HSE06": [20.8, 21.0, 35.7, -0.1, -0.1, -0.2], "PBEsol": [19.4, 19.6, 36.2, -0.1, -0.1, -0.1]}, "relaxation_volume_Å3": {"r²SCAN": 18.5, "HSE06": 18.2, "PBEsol": 18.5}, "relaxation_volume_with_the_Fermi_level_at_the_conduction_band_Å3": {"r²SCAN": 42.2, "HSE06": 42.2, "PBEsol": 41.6}}, "saddle": {"charge": 3, "net_spin_μB": 0, "structure_in_r²SCAN": {"point_group_within_0.1_Å": "1", "in_words": "One Cl has 4 Be at 1.90 to 2.05 Å, and lies on a site of O, which in the perfect crystal has 4 neighbours at a mean 1.65 Å. One O lies between the sites, with 2 Be at 1.45 to 1.56 Å. A site of O, which in the perfect crystal has 4 neighbours at a mean 1.65 Å, is empty, with 4 Be at 1.80 to 1.99 Å from its middle. A site of O, which in the perfect crystal has 4 neighbours at a mean 1.65 Å, is empty, with 3 Be at 1.82 to 1.93 Å and 1 Be at 2.26 Å from its middle. The host's other largest moves are Be by 0.61 Å, Be by 0.44 Å, Be by 0.40 Å and Be by 0.40 Å.", "nearest_atoms_Å": ["O 0.63 0.20 -0.06", "Cl -1.96 -0.56 0.72", "Be 0.67 -0.83 -1.08", "Be 0.67 1.15 1.17", "Be -0.68 -1.71 1.52", "Be -0.88 1.83 -0.73", "Be 2.24 1.83 -0.72", "Be 2.31 -1.52 1.39", "Be -2.06 1.32 1.47", "Be -2.01 -0.62 -1.33", "Be -3.63 -1.52 1.41", "Be 0.67 0.95 -3.69"]}, "Bader_charges_and_volumes_in_r²SCAN": "Cl -0.92 e and 17.5 Å³; O -1.70 e and 16.1 Å³", "elastic_dipole_eV": {"r²SCAN": [21.0, 28.7, 38.8, 6.1, -0.3, 0.0], "HSE06": [21.4, 28.9, 38.2, 6.1, -0.3, 0.0], "PBEsol": [19.6, 26.7, 38.2, 6.1, -0.2, 0.1]}, "relaxation_volume_Å3": {"r²SCAN": 21.0, "HSE06": 20.8, "PBEsol": 20.7}, "relaxation_volume_with_the_Fermi_level_at_the_conduction_band_Å3": {"r²SCAN": 44.7, "HSE06": 44.8, "PBEsol": 43.9}}, "hop": {"largest_moves_between_its_ends": "O by (0.1, -1.6, 2.2) Å and Be by (0.0, -0.4, 0.8) Å", "barrier_eV": {"r²SCAN": 2.46, "HSE06": 2.5, "PBEsol": 2.4}, "migration_dipole_eV": {"r²SCAN": [0.4, 8.2, 2.5, 6.1, -0.3, 0.0], "HSE06": [0.6, 8.1, 2.5, 6.1, -0.3, 0.0], "PBEsol": [0.2, 7.3, 2.1, 6.1, -0.2, 0.1]}, "migration_volume_Å3": {"r²SCAN": 2.6, "HSE06": 2.6, "PBEsol": 2.3}, "slopes_of_the_barrier": {"meV_per_%_of_biaxial_strain": {"(0 0 1)": {"r²SCAN": -77, "HSE06": -78, "PBEsol": -67}}, "meV_per_%_of_strain_under_uniaxial_stress": {"[1 0 0]": {"r²SCAN": 19, "HSE06": 18, "PBEsol": 20}, "[1 1 0], [0 1 0]": {"r²SCAN": -53, "HSE06": -53, "PBEsol": -47}}}, "classical_rates_with_an_assumed_prefactor_of_1e13_per_s": {"at_400_°C": {"log10_of_hops_per_s": {"r²SCAN": -5.4, "HSE06": -5.7, "PBEsol": -4.9}, "factor_at_1_GPa_of_pressure": {"r²SCAN": 0.75, "HSE06": 0.75, "PBEsol": 0.78}, "range_of_the_methods_in_decades": 0.8}}}, "agreement_of_the_methods": "Each of the defect's volumes and slopes has 3 methods. Of the 8 that aren't close to zero, they agree on every sign, and their range is a median 6% of the largest size.", "series_in_r²SCAN": {"hydrostatic_pressure": {"volume_change_%": [-1.5, 0.0, 1.5], "pressure_GPa": [3.47, 0.0, -3.27], "lowest_form": {"mean_distance_from_Cl_to_its_4_nearest_Be_Å": [1.989, 1.999, 2.01], "mean_distance_from_an_empty_site_of_O_to_its_neighbours_Å": [2.101, 2.118, 2.134]}, "saddle": {"mean_distance_from_Cl_to_its_4_nearest_Be_Å": [1.994, 2.004, 2.015], "mean_distance_from_an_empty_site_of_O_to_its_neighbours_less_any_that_has_left_its_site_Å": [1.917, 1.932, 1.946]}, "barrier_eV": [2.514, 2.46, 2.403]}, "biaxial_strain_on_(0 0 1)": {"strain_%": [-2.0, -1.0, 0.0, 1.0, 2.0], "stress_GPa": [-12.19, -5.82, 0.0, 5.32, 10.16], "volume_change_per_unit_strain": 1.65, "lowest_form": {"mean_distance_from_Cl_to_its_4_nearest_Be_Å": [1.974, 1.987, 1.999, 2.013, 2.027], "mean_distance_from_an_empty_site_of_O_to_its_neighbours_Å": [2.072, 2.095, 2.118, 2.141, 2.163]}, "saddle": {"mean_distance_from_Cl_to_its_4_nearest_Be_Å": [1.981, 1.993, 2.004, 2.017, 2.03], "mean_distance_from_an_empty_site_of_O_to_its_neighbours_less_any_that_has_left_its_site_Å": [1.893, 1.913, 1.932, 1.952, 1.971]}, "barrier_eV": [2.593, 2.532, 2.46, 2.378, 2.286]}, "uniaxial_stress_along_[1 0 0]_unless_another_is_named": {"strain_%": [-1.0, 0.0, 1.0], "stress_GPa": [-4.33, 0.0, 4.08], "volume_change_per_unit_strain": 0.62, "lowest_form": {"direction": ["[1 0 0]", null, "[0 1 0]"], "mean_distance_from_Cl_to_its_4_nearest_Be_Å": [1.995, 1.999, 2.005], "mean_distance_from_an_empty_site_of_O_to_its_neighbours_Å": [2.109, 2.118, 2.127]}, "saddle": {"direction": ["[1 0 0]", null, "[1 1 0]"], "mean_distance_from_Cl_to_its_4_nearest_Be_Å": [2.001, 2.004, 2.01], "mean_distance_from_an_empty_site_of_O_to_its_neighbours_less_any_that_has_left_its_site_Å": [1.925, 1.932, 1.94]}, "barrier_eV": [2.439, 2.46, 2.406]}}, "run_times": ["r²SCAN relaxation and search for lower states of the perfect supercell, in the DFT code (224 atoms): 176 s on 8 vCPUs (AMD EPYC).", "r²SCAN relaxation and search for lower states, in the DFT code (223 atoms): 169 s on 8 vCPUs (AMD EPYC 9755).", "r²SCAN relaxations and searches for lower states under strain of the perfect supercell, in the DFT code, 5 runs (224 atoms): 192 to 613 s each on 8 vCPUs (AMD EPYC).", "r²SCAN relaxations and searches for lower states under strain, in the DFT code (223 atoms): 964 s on 8 vCPUs (AMD EPYC 9755).", "r²SCAN saddle search and search for lower states, in the DFT code (223 atoms): 709 s on 8 vCPUs (AMD EPYC 9755).", "r²SCAN saddle searches and searches for lower states under strain, in the DFT code (223 atoms): 1,246 s on 8 vCPUs (AMD EPYC 9755).", "HSE06 relaxation and search for lower states of the perfect supercell, in the DFT code (224 atoms): 24 s on one H200.", "HSE06 relaxation and search for lower states, in the DFT code (223 atoms): 23 s on one H100.", "HSE06 saddle search and search for lower states, in the DFT code (223 atoms): 31 s on one H100.", "PBEsol relaxation and search for lower states of the perfect supercell, in the DFT code (224 atoms): 72 s on 8 vCPUs (AMD EPYC).", "PBEsol relaxation and search for lower states, in the DFT code (223 atoms): 97 s on 8 vCPUs (AMD EPYC 9755).", "PBEsol saddle search and search for lower states, in the DFT code (223 atoms): 109 s on 8 vCPUs (AMD EPYC 9755)."]}